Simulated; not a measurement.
{"fragment": "NiCl", "formula": "NiCl", "covered_by": "CH3*, 8 in the cell, or 7.6 a nm²", "face": "δ-Ni₂Si(100)", "about": "Part of a network of reactions for the thermal atomic layer deposition of Ni2Si on itself. The slab was cut from the crystal at rev-vdW-DF2's lattice (a = 5.016, b = 3.715, c = 7.040 Å), and is 6.9 Å thick, with its lowest 44% of atoms held and Ni outermost. In rev-vdW-DF2 it had the lowest surface energy, by only 1 to 3%, of 57 endings of 9 low-index faces that aren't polar, each in its smallest cell, at chemical potentials midway between those of the film's equilibria with its two neighbouring solids. In rev-vdW-DF2's tests of this slab with Cl, CO and an adatom, a finer k-mesh than the energies' moved an energy of adsorption by up to 0.007 eV (0.5%), a wider cell (where the site was the same) by 0.009 eV (0.7%), and more held layers by 0.07 eV (5.0%), where the percentages are of those energies' mean size. The film is taken to be this form of the crystal, though it may grow in another, or be amorphous.", "method": "Plane-wave PAW DFT in our DFT code. rev-vdW-DF2 made the structures and vibrations, from starts that learned potentials proposed, and r²SCAN+rVV10, optB88-vdW and RPBE are single points on those structures. optB88-vdW is close kin to rev-vdW-DF2, so their agreement shows little. RPBE has no dispersion, so it binds large fragments too weakly, to the slab and to each other. A star marks what is adsorbed. Energies are electronic, with no zero-point energy unless they say so. PET-MAD ran with D3 dispersion. The slab is Ni48Si24, with its lowest 32 atoms held, in a cell of 1.05 nm² by 22.5 Å, with a dipole correction. Its k-mesh is 2×2 shifted for structures and 3×3 for energies, which are extrapolated from a Gaussian smearing of 0.2 eV. Each energy had a search for lower electronic states. rev-vdW-DF2's also tested for a magnet, and the other methods have spin only where it found one. In a bond or a structure the slab's atoms are marked (s) and the layer's (l), and z is from the slab's highest atom under the layer alone. Atoms count as bonded within 1.22 times the sum of their covalent radii plus 0.1 Å, and hollows of different stacking aren't told apart. Wavenumbers are with the slab held still, so by the reduced mass the stretch of a bond to one of its atoms is too low, by up to about half where that atom is much the lighter. The layer is held still too, so the stretch of a heavy atom's bond to one of its light atoms can be several times too low. The layer's copies are spectators, and whatever the equation names is added to them. Every structure has that same count, which stay whole on the slab but are arranged anew, and its energy is taken against the layer alone, as its own search arranged it, which needn't be the lowest way. What is added can squeeze the spectators into the rest of a small cell, which can cost more than on a wide face at this coverage. Only a metal atom that is added, bare or in a complex, may bond to spectators, and not if one of its ligands is their like. Any other bond to one counts as another species, and so as another step. Whether such a layer would form, or last at a process's temperature, isn't tested here.", "the_layer_alone_in_rev-vdW-DF2": {"copies_by_their_bonds": {"C to 1 Ni and 1 Si": 4, "C to 2 Ni": 2, "C to 1 Ni": 2}}, "known_errors": ["Against 9 binding energies of H, O and small molecules on Ru, Rh and Ir, derived from measurements, the mean absolute error was 0.33 eV (29% of the mean size) in rev-vdW-DF2, 0.49 (43%) in r²SCAN+rVV10, 0.33 (29%) in optB88-vdW and 0.29 (25%) in RPBE. In rev-vdW-DF2, all of them were too strong. RPBE's error is mostly that of NH₃ and two alkanes, which it binds too weakly or not at all. In rev-vdW-DF2, 7 differences between them of over 0.2 eV (0.61 on average) were 25% off, and 100% had the right sign. So rev-vdW-DF2 missed our pass mark (0.2 eV and 25%, with differences under 50% off and 85% right in sign). Trends between faces are barely tested. No measured case had a halogen, a precursor or a large ligand, or was on Mo or a compound.", "In all 26 whole reactions that were checked against tabulated enthalpies (of metal halides, carbonyls and RuO₄), all four methods put the way from the gaseous precursor to the film too far uphill, by a mean 1.6 to 1.9 eV a molecule (47% to 57% of the mean size). Their spread doesn't show this error, and how it's shared among the steps is unknown.", "That check is of clean faces. Among spectators only two values were checked, water's binding among O on Ru and CO's barrier to burning among O on Rh (with 0.44 of a layer, against the measured 0.5), and the mean absolute error was 0.18 eV (20% of the mean size) in rev-vdW-DF2, 0.33 (37%) in r²SCAN+rVV10, 0.18 (21%) in optB88-vdW and 0.27 (30%) in RPBE. These are too few for a pass.", "A lower arrangement may exist. A fragment that is no step's reactant has seldom had such a start.", "Of 161 random states and tops on covered faces, a search twice as long from another seed found one lower by over 0.1 eV for 29 (18%), by 1.12 eV at most, and only a higher one for 25. It found one for 1 of the 2 that had none.", "In 14 random cases with no spin in the narrower cells, VASP's r²SCAN+rVV10 gave the saddles' heights over their two ends within 0.008 eV of this program's on average (1.0% of their mean size), and 0.04 eV at worst."], "search": "The learned potential PET-MAD relaxed 64 starts, and then 32 changes to the lowest. Some were set aside, as it broke up (1 start); a spectator rose out of contact with the slab (1 start). Another learned potential relaxed the lowest again. DFT relaxed 5 of the proposed structures.", "reaction": "Ni(solid) + HCl(g) → NiCl* + 0.5 H2(g)", "its_energy_eV": {"covered": {"rev-vdW-DF2": -0.28, "r²SCAN+rVV10": -0.2, "optB88-vdW": -0.57, "RPBE": 0.29, "range": "0.86 eV, 257% of their mean size (0.37 eV without RPBE)", "signs": "differ, but only by RPBE's"}, "clean": {"rev-vdW-DF2": -1.35, "r²SCAN+rVV10": -1.45, "optB88-vdW": -1.34, "RPBE": -1.02}}, "rise_from_the_clean_face_eV": {"rev-vdW-DF2": 1.07, "r²SCAN+rVV10": 1.25, "optB88-vdW": 0.76, "RPBE": 1.32, "range": "0.56 eV, 51% of their mean size (0.49 eV without RPBE)", "signs": "agree"}, "in_rev-vdW-DF2": {"bonded": "Ni to 3 Ni and 1 Si; Cl to 1 Ni; Ni to a spectator's C", "bonded_on_the_clean_face": "Ni to 2 Ni and 2 Si; Cl to 2 Ni", "bonds_to_the_slab_Å": {"Ni1–Si(s)": [2.25], "Ni1–Ni(s)": [2.33, 2.4, 2.62], "Cl2–Ni(s)": [2.25]}, "own_bonds_Å": {"Ni1–Cl2": 2.16}, "bader_charge_e": -0.32, "bader_charges_e": {"Ni1": 0.19, "Cl2": -0.51}, "work_function_eV": {"the_layer_alone": 4.36, "with_it": 4.65}, "wavenumbers_cm-1": "110 129 161 206 250 357", "to_the_nearest_spectators_Å": ["Ni1–C(l) 1.95", "Cl2–H(l) 2.56", "Cl2–H(l) 2.70"], "structure_Å": "Ni1 0.00 0.00 1.07; Cl2 1.32 -1.30 2.18; Ni(s) -0.88 -0.96 -1.20; Si(s) 0.66 0.70 -0.96; Ni(s) 1.34 -1.66 -0.03; Ni(s) -1.67 1.18 -0.05; C(l) -1.29 1.11 2.03; H(l) 2.90 0.34 1.01; H(l) 0.22 -3.74 1.77"}, "notes_on_the_results": {"doubts": ["NiCl*, with the layer, moves an atom of the slab by about 1.36 Å, so it doesn't simply lie on the face as that was cut."]}, "run_times": ["a search for a fragment's layers with the learned potential PET-MAD (128 atoms): 4,449 s on 16 vCPUs (AMD EPYC).", "anneals by molecular dynamics, and relaxations with a learned potential, and not DFT (104 atoms): 88 s on one shared H100.", "relaxations with a learned potential, and not DFT, 2 runs (104 to 106 atoms): 2 s each on one shared H100.", "rev-vdW-DF2 relaxation of a slab in our DFT code, 10 runs (104 to 106 atoms): 66 to 366 s each on 16 vCPUs (AMD EPYC, Intel Xeon).", "rev-vdW-DF2 single point on a slab in our DFT code, with a search for lower electronic states, 3 runs (104 to 106 atoms): 40 to 365 s each on 16 vCPUs (AMD EPYC, Intel Xeon).", "a search for a fragment's poses with the learned potential PET-MAD (74 atoms): 105 s on 16 vCPUs (AMD EPYC).", "a search for a fragment's poses among spectators with the learned potential PET-MAD (106 atoms): 355 s on 16 vCPUs (AMD EPYC).", "r²SCAN+rVV10 single point on a slab in our DFT code, with a search for lower electronic states, 2 runs (104 to 106 atoms): 223 to 375 s each on 16 vCPUs (AMD EPYC, Intel Xeon).", "optB88-vdW single point on a slab in our DFT code, with a search for lower electronic states, 2 runs (104 to 106 atoms): 46 to 74 s each on 16 vCPUs (AMD EPYC).", "RPBE single point on a slab in our DFT code, with a search for lower electronic states, 2 runs (104 to 106 atoms): 50 to 68 s each on 16 vCPUs (AMD EPYC, Intel Xeon).", "rev-vdW-DF2 force constants of an adsorbate by finite differences in our DFT code (106 atoms): 505 s on 16 vCPUs (Intel Xeon)."]}